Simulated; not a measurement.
{"molecule": "GaF2I", "what": "The cross section and rate for the ionisation of difluoroiodogallium by electrons, with its polarisability, in the gas", "formula": "F2GaI", "about": "Each species is calculated as one molecule in vacuum, in its lowest form found. Molecules are chosen to fill series, and some have never been made.", "series": ["The ions of MF2I, in the gas", "The ions of GaIX2, in the gas", "The ions of GaF2X, in the gas", "The ions of GaFₙI, in the gas", "The ions of GaF₃₋ₙIₙ, in the gas"], "method": {"structure": "The lowest form found of the neutral, a singlet, from starts that the learned potential OrbMol-v2 proposed. It was relaxed in ωB97X-D3(BJ), in PySCF.", "cross_section": "The binary-encounter-Bethe (BEB) model of Kim and Rudd (Phys. Rev. A 50, 3954), a formula with no fitted constant, on the binding and kinetic energies of Hartree–Fock orbitals from PySCF 2.15.1. Those are in def2-TZVP. The level with the largest share (92%) of the orbital that ωB97X-D3(BJ)'s ion lacks is moved to ωB97M-V's vertical ionisation energy, as is any that lies above that, and the others keep Hartree–Fock's energies, which are often too deep. The rates depend strongly on those levels, so they're rougher than the peak. It's the total over all the ions that a collision gives, but leaves out excitation followed by autoionisation. Orbitals of like energies are listed together. Atoms beyond Ne have that basis uncontracted, and SBKJC core potentials, after Huo and Kim (Chem. Phys. Lett. 319, 576). Ionisation from those cores is left out.", "on_G₀W₀'s_levels": "The same sum, on ωB97X-D3(BJ)'s orbitals in that basis, with their binding energies from PySCF's G₀W₀ (density-fitted, by analytic continuation), and with no level moved. Each estimates a band of the photoelectron spectrum, without spin–orbit coupling, though beyond about 20 eV a real band often breaks up into satellites. Levels that DFT puts deeper than 40 eV only keep DFT's energies, and are marked so. A level's make-up is Löwdin's, in the free atoms' orbitals.", "dipole_and_polarisability": "ωB97M-V without its VV10 term, in PySCF, with all electrons in x2c-TZVPPall and diffuse functions. The polarisability is the electronic part alone, from the dipole in small static fields."}, "checks_against_measurements": ["On 13 measured peak cross sections of main-group molecules (etchants, CO2 and halides of Si, Ga, Ge and Sn), BEB on Hartree–Fock's levels is off by a mean of 1.54 Å² (20.6%), and it misses the limits that were set beforehand (20% in values, 50% in their differences, and 85% of those with the right sign). Its mean signed error is -9.8%, and its largest is 3.71 Å². Its differences between related molecules are 38% off, and 10 of the 11 that are clearly not zero have the right sign. On those 13, BEB on G₀W₀'s levels is off by 22.7%, and misses the limits too. On 7 more (alcohols, oxides of nitrogen and C2H2), which are too few to judge, the two are off by 12.5% and 20.6%, or 16.1% and 19.5% with a rough value for SiMe4.", "The rates, and the cross sections away from the peak, aren't checked.", "On 240 measured photoelectron bands up to 20 eV, of 50 small closed-shell molecules with no metal (matched in order), G₀W₀ is off by a mean of 0.24 eV (1.6%) and at most 1.0 eV, which passes the limit of 3% that was set beforehand. On 58 measured first bands of closed shells, many with heavy atoms, G₀W₀ is off by a mean of 0.15 eV (1.3%) and at most 0.5 eV, which passes the limit of 3% that was set beforehand. Radicals' aren't checked.", "On 16 measured polarisabilities (of hydrides, halides, three metallocenes and OsO4), ωB97M-V is off by a mean of 0.31 Å³ (3.6%), which passes the limit of 6% that was set beforehand, as do its trends. It had no case like this one, so this counts as unchecked."], "vertical_ionisation_energy_eV": {"ωB97M-V": 10.69, "PBE0-D3(BJ)": 10.72, "r²SCAN-D4": 10.69, "B2GP-PLYP-D3(BJ)": 10.71, "CCSD(T)": 10.75}, "Hartree–Fock_orbitals_[binding_eV,kinetic_eV,electrons]": [[11.2, 14.9, 2, "moved to the ionisation energy"], [11.4, 14.1, 2], [13.3, 28.5, 2], [16.8, 88.1, 4], [17.4, 81.3, 6], [19.1, 71.9, 2], [25.3, 14.0, 2], [34.3, 348.5, 10], [42.2, 108.7, 4], [125.5, 166.6, 6], [181.4, 88.5, 2], [714.8, 1013.4, 4]], "BEB_cross_section_Å²": {"12 eV": 0.307, "15 eV": 1.33, "20 eV": 3.07, "30 eV": 5.71, "50 eV": 7.94, "70 eV": 8.56, "100 eV": 8.52, "200 eV": 7.15, "500 eV": 4.54, "1000 eV": 2.88}, "its_peak": {"eV": 82, "Å²": 8.62}, "BEB_rate_coefficient_for_Maxwellian_electrons_m³_per_s": {"kT = 2 eV": {"value": 1.9e-16, "with_the_methods'_highest_and_lowest_ionisation_energies": [1.9e-16, 1.9e-16]}, "kT = 3 eV": {"value": 1.7e-15, "with_the_methods'_highest_and_lowest_ionisation_energies": [1.6e-15, 1.7e-15]}, "kT = 5 eV": {"value": 1.1e-14, "with_the_methods'_highest_and_lowest_ionisation_energies": [1.1e-14, 1.1e-14]}, "kT = 10 eV": {"value": 5.8e-14, "with_the_methods'_highest_and_lowest_ionisation_energies": [5.8e-14, 5.8e-14]}}, "on_G₀W₀'s_levels": {"G₀W₀_levels_[binding_eV,kinetic_eV,electrons,make-up]": [[11.0, 16.2, 4, "94% I 5p"], [12.8, 46.2, 2, "56% I 5p, 30% F 2p"], [14.6, 90.4, 4, "98% F 2p"], [15.2, 76.1, 4, "86% F 2p"], [15.6, 85.9, 2, "91% F 2p"], [17.3, 66.7, 2, "66% F 2p"], [22.2, 21.3, 2, "80% I 5s"], [28.4, 348.0, 10, "97% Ga 3d"], [36.2, 108.7, 4, "87% F 2s"], [107.3, 165.5, 6, "100% Ga 3p", "DFT's"], [158.1, 87.8, 2, "100% Ga 3s", "DFT's"], [673.3, 1012.9, 4, "100% F 1s", "DFT's"]], "BEB_cross_section_Å²": {"12 eV": 0.284, "15 eV": 1.3, "20 eV": 3.38, "30 eV": 6.27, "50 eV": 8.78, "70 eV": 9.48, "100 eV": 9.46, "200 eV": 8.0, "500 eV": 5.11, "1000 eV": 3.25}, "its_peak": {"eV": 82, "Å²": 9.56}, "BEB_rate_coefficient_for_Maxwellian_electrons_m³_per_s": {"kT = 2 eV": 1.9e-16, "kT = 3 eV": 1.7e-15, "kT = 5 eV": 1.2e-14, "kT = 10 eV": 6.3e-14}, "agreement": "Its first level, at 10.96 eV, is within 1% of ωB97M-V's vertical ionisation energy without its spin–orbit shift. Its peak is 11% above that on Hartree–Fock's levels, and its rate at kT = 3 eV is 4% above theirs."}, "in_ωB97M-V": {"dipole_moment_D": 2.25, "mean_polarisability_Å³": 8.74}, "atoms_in_ωB97X-D3(BJ)_Å": "Ga 0.000 0.000 0.000; F 0.471 -0.992 -1.347; F 0.002 1.707 -0.327; I -0.607 -0.915 2.147", "run_times": ["ωB97X-D3(BJ) relaxations of a neutral species, with its vibrations, and its single points in four functionals and with spin–orbit coupling, and its ions at that structure, its Hartree–Fock orbitals and its dipole in small fields, in PySCF (4 atoms): 217 s on 4 vCPUs (AMD EPYC).", "ωB97X-D3(BJ) single points of a neutral and its cation, with the neutral's Hartree–Fock orbitals and G0W0 levels, in PySCF (4 atoms): 57 s on 4 vCPUs (AMD EPYC)."]}